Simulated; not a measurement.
{"formula": "Cs2CeU2Se6", "space_group": "C2/m", "property": "orbital make-up of the electronic states", "method": {"name": "r²SCAN+rVV10, with Löwdin's projections of the states", "program": "our DFT code", "known_error": "In our tests on 61 crystals, our DFT code and VASP agreed within 0.05 eV on a centre and 1 point on a share nine times in ten, but another choice of orbitals often changes a share by 10 to 60% of itself, and typically moves a centre by 0.1 eV, or by 0.3 for an early metal's d and 0.7 for a metal's p."}, "notes": ["Our DFT code projects the states on free atoms' orbitals, made orthogonal by Löwdin's method, and our own script averages over energy, so counts and shares are approximate.", "A shell's centre is the mean energy of the middle 80% of its filled states, over all its element's atoms, and its marks are the means around their 10% and 90% points. Its count includes its share of the bonds, so a formally empty shell has one too.", "Energies are from the valence-band top, and states are counted down to −12 eV, or −17 for Cs 5p, Ce 5d, U 6d and Se 4p. A shell may have gaps between its marks, so its centre is a mean and needn't be a level. Weight in a distant band can pull a mark far out, and the centre too.", "In reality the 5f states of U are much changed by spin–orbit coupling and by correlation, which are left out, so their figures are only a rough guide.", "The shares of the highest filled and the lowest empty state are means over any states that are degenerate with them. Those within 0.3 eV can differ, since a flatter band nearby can outweigh that state.", "The rest of the states lies in shells that aren't named, such as most elements' outer s, or in no orbital, as between the atoms. Most metals' empty p shells aren't projected on, so their neighbours' counts and shares take in part of that weight.", "The empty d shell of Cs isn't projected on, so the other atoms' shares take in part of that weight.", "The d shells of Ce and U are wide enough to take in part of the neighbours' states, so their weight in the filled states can be too high.", "These states are calculated without spin–orbit coupling, which would split Ce 4f, Cs 5p and Se 4p.", "The remaining notes are on the crystal's structure and ground state.", "r²SCAN leaves the 4f electron of trivalent Ce at the Fermi level, which can make an insulator a metal. A partly filled 4f shell has several states in r²SCAN, and a calculation can end in one that is up to 0.1 eV per atom above the lowest.", "A partly filled 5f shell has several states in r²SCAN, and a calculation can end in one that is up to 0.1 eV per atom above the lowest, with another gap and another ranking of the magnetic orders.", "The ground state's moments on uranium are the spins alone, without the orbital moments that spin–orbit coupling brings. The real moments on uranium, and their order, may be quite different, or they may vanish.", "r²SCAN puts the filled 5f levels of uranium too high and the empty ones too low, so the real gap may be much wider than r²SCAN's.", "r²SCAN+rVV10 can choose the wrong magnetic order, or give one to a crystal that really has none."], "caution": "The crystal's structure or ground state is in some doubt; see the notes after the results.", "structure": {"cell": {"a": 7.442, "b": 12.825, "c": 8.781, "beta": 106.1}, "sites": [["Cs", "4g", 0, 0.1644, 0], ["Ce", "2c", 0, 0, 0.5], ["U", "4h", 0, 0.3337, 0.5], ["Se", "4i", 0.2822, 0, 0.3151], ["Se", "8j", 0.2294, 0.1719, 0.6859]], "relaxed_in": "r²SCAN+rVV10", "starting_structure": "a calculated one from the Alexandria database"}, "values": {"filled_shells": {"Cs 5p": {"electrons_per_atom": 6.0, "centre_eV": -9.48, "lower_mark_eV": -9.8, "upper_mark_eV": -9.3}, "Ce 5d": {"electrons_per_atom": 1.7, "centre_eV": null, "lower_mark_eV": null, "upper_mark_eV": -2.3}, "Ce 4f": {"electrons_per_atom": 1.2, "centre_eV": -0.34, "lower_mark_eV": -2.2, "upper_mark_eV": -0.1}, "U 6d": {"electrons_per_atom": 2.1, "centre_eV": null, "lower_mark_eV": null, "upper_mark_eV": -2.6}, "U 5f": {"electrons_per_atom": 3.0, "centre_eV": -0.69, "lower_mark_eV": -2.5, "upper_mark_eV": -0.2}, "Se 4p": {"electrons_per_atom": 4.6, "centre_eV": -2.9, "lower_mark_eV": -3.9, "upper_mark_eV": -2.1}}, "shares_within_0.3_eV_of_the_valence_band_top_percent": {"U 5f": 50, "Ce 4f": 43, "Se 4p": 3, "U 6d": 2, "Ce 5d": 1, "the rest": 1}, "shares_within_0.3_eV_of_the_conduction_band_bottom_percent": {"U 5f": 69, "Se 4p": 11, "Ce 4f": 7, "Ce 5d": 6, "U 6d": 4, "the rest": 2}, "shares_of_the_highest_filled_state_percent": {"U 5f": 80, "Se 4p": 6, "Ce 4f": 5, "U 6d": 5, "Ce 5d": 2, "the rest": 2}, "shares_of_the_lowest_empty_state_percent": {"U 5f": 74, "Ce 5d": 11, "Se 4p": 7, "U 6d": 5, "the rest": 2}, "other_spins_edge_below_the_valence_band_top_eV": 1.82, "other_spins_edge_above_the_conduction_band_bottom_eV": 1.03, "top_and_bottom_have_opposite_spins": false}, "ground_state": {"method": "r²SCAN+rVV10", "program": "our DFT code", "energy_above_hull_meV_per_atom": 5, "magnetic_order": "ferromagnetic", "kind_of_order_is_decided_in_this_method": false}, "notes_on_the_results": {"notes": ["Part of Ce 5d lies far down, among the s bands, which pull its lower mark down to −11.6 eV, and can pull its centre too, which comes out at −3.87 eV, so neither is given as a value.", "Part of U 6d lies far down, among the s bands, which pull its lower mark down to −13.0 eV, and can pull its centre too, which comes out at −4.43 eV, so neither is given as a value.", "The highest energy at which Cs 5p holds most of the states is −9.26 eV, and the next band begins 4.70 eV above that.", "The remaining notes are on the crystal's structure and ground state.", "The magnetic order is undecided, since an order that lay near or below parallel spins in rougher runs has no final run on this structure."]}, "run_times": {"this_property": ["Our DFT code, r²SCAN+rVV10 single point with density of states, with its SCF unconverged (22 atoms, 48 k-points, 280-point k-mesh for the density of states, spin-polarised): 15 min on 16 vCPUs (Intel Xeon).", "Our DFT code, r²SCAN+rVV10 single point with density of states (22 atoms, 48 k-points, 280-point k-mesh for the density of states, spin-polarised): 39 min on 32 vCPUs (Intel Xeon).", "Together these used 25 vCPU-hours."]}}